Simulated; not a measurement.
{"formula": "AgSc5Te8", "space_group": "F-43m", "property": "electric field gradients and quadrupole couplings", "method": {"name": "r²SCAN+rVV10", "program": "dft", "known_error": "In our tests on 74 crystals, 83 quadrupole couplings of various elements lay typically 10% from the measured ones, and within 25% four times in five, though small ones can be far off."}, "notes": ["The gradients are for atoms at rest. Vzz is the tensor's principal value of largest size. A coupling is the size of eQVzz/h, for the isotope's tabulated quadrupole moment Q (Stone, IAEA, INDC(NDS)-0833, 2021). A site's number counts its element's sites in the structure's order.", "Spin–orbit coupling is left out, which can move the gradients at and beside Te. In our tests it moved some heavy elements' by next to nothing, and Bi's in Bi₂Se₃ by over half.", "The remaining notes are on the crystal's structure and ground state.", "r²SCAN+rVV10 puts Cu's and Ag's filled d levels too high, so such a compound's gap is typically 0.6 to 1.1 eV too narrow, and can close.", "With spin–orbit coupling a gap in r²SCAN+rVV10 is usually too narrow, so it needn't be nearer the real one than the gap without."], "values": {"sites": {"Ag": {"Vzz_1e21_V_per_m2": 0.0}, "Sc1": {"Vzz_1e21_V_per_m2": 0.0}, "Sc2": {"Vzz_1e21_V_per_m2": 0.43, "asymmetry": 0.0, "Vzz_axis": "along ⟨111⟩", "isotope": "45Sc", "quadrupole_coupling_size_MHz": 2.3, "highest_NQR_line_MHz": 0.492}, "Te1": {"Vzz_1e21_V_per_m2": 2.33, "asymmetry": 0.0}, "Te2": {"Vzz_1e21_V_per_m2": 7.62, "asymmetry": 0.0}}}, "structure": {"cell": {"a": 12.068}, "sites": [["Ag", "4a", 0, 0, 0], ["Sc", "4c", 0.25, 0.25, 0.25], ["Sc", "16e", 0.6305, 0.6305, 0.6305], ["Te", "16e", 0.3831, 0.3831, 0.3831], ["Te", "16e", 0.8686, 0.8686, 0.8686]], "relaxed_in": "r²SCAN+rVV10", "starting_structure": "a calculated one from the Alexandria database"}, "ground_state": {"method": "r²SCAN+rVV10", "program": "dft", "energy_above_hull_meV_per_atom": 65, "magnetic_order": "none"}, "run_times": {"this_property": ["r²SCAN+rVV10 single point with electric field gradients (14 atoms, 5×5×5 k-mesh): 35 s on 4 vCPUs (AMD EPYC)."]}}